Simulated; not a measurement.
{"material": "amorphous SiO₂/largely crystalline HfO₂ with an oxide layer of 50% Nb and 50% W", "family": "dipole layers between amorphous silica and largely crystalline hafnia", "design": {"dopant": "W", "codopant": "Nb", "share": 50}, "added_cations_1e14_per_cm2": {"Nb": 3.63, "W": 3.63}, "method": "Learned potentials made this structure. NEP89 quenched the two films, and PET-MAD relaxed them, and then, with every mass set to 25 u, melted the middle of the stack at 5000 K, held it at 3200 K for 4.5 ps, cooled it to 1400 K in 9 ps and then to 100 K, and relaxed it. r²SCAN at 500 eV (PAW, Γ point, dipole correction) then relaxed it for up to 12 steps, towards 0.12 eV/Å. Atoms tagged 0 stayed where the potentials put them, and those tagged 2 moved as one body. The undoped stacks' and crystalline oxides' values were calculated beforehand in the DFT code, with the same PAW files. A threshold shift is the vacuum step of a blank, which is the same stack with a layer of HfO₂, less this stack's.", "check_against_measurements": "This method missed its check: for six elements, differences between mean shifts were 0.32 V off, where 0.25 was allowed and predicting no change gives 0.44. That supports a large change's direction, and not its size. The other quantities are unchecked. No measured shift was compared for Nb. No measured shift was compared for W.", "limits": "There is no silicon channel, gate metal or fixed charge, and the layer was put at the interface by hand. The potentials have no explicit long-range electrostatics. PET-MAD's energies favour large dipoles more than r²SCAN's do, so it probably exaggerates differences between layers. The slab's free faces can set its gap. The melt's height is fixed by an assumed volume for each oxide, which the added thickness mostly repeats.", "note": "This is one small glass. Its step scatters from glass to glass by 0.6 to 1.2 V, depending on the layer, so only the mean of many is a prediction. A state's shares are as the DFT code divides it among the atoms, and another division would give other shares.", "zero_of_the_shifts": "The blank only adds HfO₂ to HfO₂, which should shift nothing, yet its vacuum step lies 0.26 ± 0.05 V from that of the stack with no layer, for an unknown cause. So the zero of these shifts is unsure by about that much, and those from the blank were mostly more negative than the measured ones. This layer's mean shift is negative from the blank and positive from the stack with no layer, so the calculation doesn't show which way it moves a threshold.", "threshold_shift_of_all_cells_V": {"mean": -0.251, "standard_error": 0.067, "cells": 125, "mean_from_the_stack_with_no_layer": 0.015}, "r2SCAN": {"vacuum_step_hafnia_less_silica_eV": -0.136, "slab_gap_eV": 2.518, "highest_filled_state_shares": {"Si": 0.0, "O": 0.96, "Hf": 0.04, "Nb": 0.0, "W": 0.0}, "lowest_empty_state_shares": {"Si": 0.0, "O": 0.32, "Hf": 0.02, "Nb": 0.32, "W": 0.34}, "threshold_shift_V": -1.269, "largest_force_left_eV_per_angstrom": 0.307, "dopants": {"Nb": {"effective_coordination_number": 4.48, "oxygen_bond_angstrom": 1.912, "share_of_its_oxygens_on_Si": 0.0, "share_of_its_oxygens_on_Hf": 0.56}, "W": {"effective_coordination_number": 4.7, "oxygen_bond_angstrom": 1.841, "share_of_its_oxygens_on_Si": 0.0, "share_of_its_oxygens_on_Hf": 0.7}}, "Si_O_Si_bridges": 48, "oxygens_on_one_Si": 0, "O_O_bonds": 0}, "structure_from_the_learned_potentials": {"cell_angstrom": [10.5, 10.5, 30.0], "elements": "Si O Si O O Si Si O Si O O O O Si O Si O O O O Si O Si O O Si Si Si O O O O Si O O Si O O O Si O O O Si O Si O O O O O O O Si Si O O O O O O O Si Si Si O Si O O Si O O O Hf O O O Hf Hf O Hf O O O O O O O O O O Hf O O O Hf O O O Hf O O O O O Hf O O O Hf O Hf O Hf Hf O Hf O O O O O Hf Hf O Hf Hf O O O Hf O Hf Hf O O Hf O O O Hf O Hf Hf O O O O O Nb O O W O O O O W O O O O O O Nb O W Nb W O O O O Nb", "tags": "000011000110111111111010000111101010110101001101010011001110000000001100122111212212122122211111112122112221221221221211122211112212211221222111111111111111111111111111111111", "positions_angstrom": [[4.75, 7.036, 8.537], [2.42, 5.132, 5.792], [0.911, 1.338, 6.056], [9.968, 1.146, 5.287], [8.313, 0.644, 11.906], [7.344, 5.638, 9.202], [4.015, 5.354, 6.169], [6.361, 6.863, 8.747], [9.177, 10.267, 5.72], [10.273, 8.104, 9.803], [5.647, 0.617, 11.75], [8.077, 5.046, 7.89], [1.998, 3.835, 12.45], [4.253, 0.676, 10.916], [6.358, 4.636, 10.035], [0.145, 8.218, 11.398], [3.111, 4.453, 10.152], [9.644, 7.2, 12.204], [4.534, 0.778, 9.317], [2.158, 8.817, 9.166], [1.748, 4.675, 9.293], [4.184, 5.686, 7.778], [2.936, 8.444, 10.535], [8.884, 2.545, 8.002], [4.571, 6.675, 5.381], [6.017, 2.934, 6.144], [1.333, 4.062, 6.385], [7.009, 1.358, 11.289], [1.76, 7.827, 11.528], [7.34, 5.417, 12.384], [3.484, 9.794, 11.232], [9.097, 10.41, 7.36], [0.487, 3.579, 11.77], [2.568, 8.235, 5.4], [3.472, 2.031, 11.345], [8.727, 3.839, 7.029], [0.004, 9.77, 11.875], [7.04, 1.265, 9.656], [7.56, 3.459, 5.94], [8.854, 5.805, 11.818], [10.188, 4.301, 6.392], [7.016, 2.876, 11.827], [1.618, 2.688, 5.55], [0.97, 7.788, 8.753], [1.412, 6.231, 8.972], [9.854, 0.675, 11.391], [4.386, 8.223, 7.477], [0.096, 2.01, 11.967], [6.209, 0.022, 7.396], [9.849, 0.75, 9.782], [0.701, 8.116, 7.218], [10.209, 9.089, 5.2], [0.601, 3.945, 10.188], [3.38, 3.646, 11.535], [6.171, 10.5, 5.766], [0.667, 1.459, 7.656], [8.573, 5.96, 10.218], [4.778, 4.244, 12.139], [4.104, 7.409, 10.014], [5.818, 1.536, 5.305], [7.659, 10.104, 5.19], [1.819, 3.884, 7.906], [4.148, 8.184, 5.854], [5.887, 1.155, 8.506], [1.2, 8.951, 5.914], [4.926, 4.071, 5.752], [9.696, 1.158, 8.246], [5.078, 9.391, 5.265], [9.843, 4.593, 12.307], [6.344, 4.331, 11.637], [1.77, 10.483, 5.926], [5.759, 2.565, 7.715], [6.582, 7.723, 21.111], [4.236, 2.484, 24.385], [0.236, 9.488, 22.797], [0.651, 3.57, 15.759], [6.595, 2.5, 19.465], [10.476, 9.592, 17.261], [6.902, 7.734, 23.283], [3.932, 8.364, 15.208], [4.238, 5.983, 24.384], [3.093, 0.735, 24.807], [9.369, 10.039, 18.885], [5.535, 7.733, 24.755], [4.085, 7.925, 21.147], [0.238, 5.986, 22.797], [5.486, 9.487, 22.799], [9.012, 6.037, 19.03], [0.283, 4.234, 24.752], [8.012, 2.484, 22.994], [8.014, 5.985, 22.992], [10.392, 6.076, 20.68], [9.304, 7.898, 20.626], [6.732, 9.533, 19.511], [3.152, 7.537, 17.362], [5.306, 5.898, 20.75], [1.3, 6.018, 19.269], [1.312, 0.752, 21.075], [8.342, 4.235, 24.805], [7.72, 7.681, 19.23], [5.483, 2.486, 22.798], [3.094, 7.735, 24.806], [5.863, 10.018, 15.723], [2.884, 2.166, 15.674], [0.233, 2.483, 22.794], [9.487, 2.483, 24.382], [3.091, 4.235, 24.81], [6.315, 8.007, 17.464], [5.533, 4.233, 24.754], [9.49, 9.484, 24.385], [6.534, 0.668, 21.237], [9.487, 5.983, 24.382], [0.286, 0.736, 24.754], [7.854, 4.198, 19.362], [1.651, 4.235, 23.281], [2.764, 9.485, 22.995], [7.863, 0.825, 19.634], [5.486, 5.984, 22.797], [1.228, 9.046, 18.86], [1.361, 7.804, 21.159], [1.116, 8.717, 15.621], [8.344, 0.736, 24.809], [4.238, 9.485, 24.384], [6.901, 0.735, 23.284], [6.933, 4.134, 17.254], [2.665, 7.68, 19.538], [0.092, 9.615, 20.625], [6.711, 4.354, 21.157], [2.761, 2.485, 22.996], [2.765, 5.984, 22.995], [5.064, 2.318, 20.716], [5.534, 0.736, 24.756], [1.65, 0.734, 23.28], [2.565, 4.144, 15.531], [2.526, 6.06, 14.603], [8.013, 9.485, 23.001], [1.652, 7.734, 23.281], [9.392, 4.234, 20.74], [8.344, 7.732, 24.809], [0.285, 7.736, 24.753], [6.9, 4.234, 23.281], [6.746, 2.166, 14.997], [0.09, 2.44, 20.631], [2.653, 4.297, 19.483], [9.492, 4.338, 17.619], [8.824, 6.011, 15.621], [3.813, 6.011, 19.389], [9.306, 0.785, 21.056], [2.893, 4.155, 17.405], [10.308, 2.64, 17.126], [7.251, 0.696, 17.632], [4.952, 2.205, 17.13], [5.239, 9.39, 20.701], [0.966, 6.271, 16.567], [6.617, 5.968, 19.222], [4.708, 4.323, 15.236], [8.977, 9.849, 15.824], [5.868, 3.289, 16.125], [9.138, 2.357, 18.992], [1.404, 4.14, 21.133], [3.563, 0.0, 17.347], [1.167, 2.801, 18.8], [4.158, 4.13, 20.928], [0.938, 0.922, 17.144], [2.888, 1.683, 17.492], [9.294, 7.851, 17.547], [9.744, 6.104, 17.048], [4.878, 8.952, 16.932], [2.412, 7.493, 15.691], [4.409, 8.899, 19.026], [9.018, 1.907, 16.116], [4.19, 0.338, 20.819], [3.609, 2.355, 19.23], [7.542, 0.492, 15.915]]}, "structure_after_r2SCAN": {"cell_angstrom": [10.5, 10.5, 30.0], "elements": "Si O Si O O Si Si O Si O O O O Si O Si O O O O Si O Si O O Si Si Si O O O O Si O O Si O O O Si O O O Si O Si O O O O O O O Si Si O O O O O O O Si Si Si O Si O O Si O O O Hf O O O Hf Hf O Hf O O O O O O O O O O Hf O O O Hf O O O Hf O O O O O Hf O O O Hf O Hf O Hf Hf O Hf O O O O O Hf Hf O Hf Hf O O O Hf O Hf Hf O O Hf O O O Hf O Hf Hf O O O O O Nb O O W O O O O W O O O O O O Nb O W Nb W O O O O Nb", "tags": "000011000110111111111010000111101010110101001101010011001110000000001100122111212212122122211111112122112221221221221211122211112212211221222111111111111111111111111111111111", "positions_angstrom": [[4.75, 7.036, 8.537], [2.42, 5.132, 5.792], [0.911, 1.338, 6.056], [9.968, 1.146, 5.287], [8.304, 0.656, 11.903], [7.346, 5.645, 9.193], [4.015, 5.354, 6.169], [6.361, 6.863, 8.747], [9.177, 10.267, 5.72], [10.272, 8.108, 9.796], [5.642, 0.661, 11.731], [8.077, 5.046, 7.89], [2.006, 3.841, 12.425], [4.244, 0.676, 10.907], [6.342, 4.648, 9.997], [0.133, 8.222, 11.392], [3.105, 4.451, 10.124], [9.639, 7.204, 12.196], [4.534, 0.782, 9.31], [2.159, 8.814, 9.164], [1.734, 4.676, 9.288], [4.184, 5.686, 7.778], [2.936, 8.443, 10.534], [8.884, 2.545, 8.002], [4.571, 6.675, 5.381], [6.017, 2.934, 6.144], [1.333, 4.062, 6.385], [7.014, 1.368, 11.256], [1.75, 7.837, 11.519], [7.31, 5.42, 12.363], [3.491, 9.79, 11.222], [9.097, 10.41, 7.36], [0.459, 3.579, 11.775], [2.568, 8.235, 5.4], [3.42, 2.012, 11.304], [8.727, 3.839, 7.029], [-0.004, 9.772, 11.863], [7.053, 1.242, 9.632], [7.56, 3.459, 5.94], [8.831, 5.82, 11.824], [10.188, 4.301, 6.392], [7.064, 2.897, 11.733], [1.618, 2.688, 5.55], [0.97, 7.788, 8.753], [1.4, 6.229, 8.968], [9.851, 0.677, 11.395], [4.386, 8.223, 7.477], [0.094, 2.011, 11.962], [6.209, 0.022, 7.396], [9.846, 0.761, 9.785], [0.701, 8.116, 7.218], [10.209, 9.089, 5.2], [0.601, 3.946, 10.196], [3.383, 3.62, 11.479], [6.171, 10.5, 5.766], [0.667, 1.459, 7.656], [8.56, 5.971, 10.22], [4.785, 4.191, 12.073], [4.097, 7.403, 10.009], [5.818, 1.536, 5.305], [7.659, 10.104, 5.19], [1.819, 3.884, 7.906], [4.148, 8.184, 5.854], [5.887, 1.155, 8.506], [1.2, 8.951, 5.914], [4.926, 4.071, 5.752], [9.696, 1.158, 8.246], [5.078, 9.391, 5.265], [9.821, 4.601, 12.287], [6.349, 4.331, 11.589], [1.77, 10.483, 5.926], [5.759, 2.565, 7.715], [6.106, 7.84, 20.582], [3.715, 2.613, 23.854], [-0.286, 9.617, 22.266], [0.475, 3.467, 14.89], [6.052, 2.616, 18.97], [10.209, 9.871, 16.747], [6.381, 7.863, 22.751], [3.743, 8.4, 14.619], [3.717, 6.112, 23.853], [2.572, 0.864, 24.276], [9.186, 10.492, 18.31], [5.014, 7.861, 24.224], [3.632, 8.02, 20.583], [-0.283, 6.115, 22.265], [4.965, 9.616, 22.267], [8.547, 6.066, 18.382], [-0.238, 4.363, 24.22], [7.491, 2.613, 22.462], [7.493, 6.113, 22.46], [9.958, 6.222, 20.125], [8.872, 8.022, 20.019], [6.412, 9.634, 18.983], [2.845, 7.682, 16.795], [4.76, 6.005, 20.227], [0.817, 6.169, 18.66], [0.809, 0.917, 20.553], [7.821, 4.363, 24.273], [7.265, 7.748, 18.721], [4.962, 2.614, 22.267], [2.573, 7.864, 24.275], [5.778, 9.969, 15.049], [2.948, 2.256, 14.952], [-0.288, 2.612, 22.263], [8.966, 2.612, 23.85], [2.57, 4.364, 24.278], [6.077, 8.003, 16.887], [5.012, 4.362, 24.223], [8.969, 9.612, 23.854], [6.005, 0.755, 20.666], [8.966, 6.112, 23.851], [-0.235, 0.864, 24.223], [7.325, 4.329, 18.966], [1.13, 4.363, 22.75], [2.243, 9.614, 22.463], [7.41, 1.008, 19.064], [4.965, 6.113, 22.266], [0.9, 9.209, 18.306], [0.905, 7.922, 20.598], [0.983, 9.052, 15.058], [7.823, 0.865, 24.278], [3.717, 9.613, 23.852], [6.38, 0.863, 22.752], [6.807, 4.376, 16.786], [2.239, 7.788, 18.98], [-0.323, 9.8, 20.077], [6.163, 4.478, 20.663], [2.24, 2.614, 22.465], [2.244, 6.112, 22.464], [4.511, 2.359, 20.182], [5.013, 0.865, 24.225], [1.129, 0.862, 22.748], [2.335, 4.166, 14.841], [2.222, 6.157, 14.15], [7.492, 9.614, 22.47], [1.132, 7.863, 22.749], [8.861, 4.461, 20.324], [7.823, 7.86, 24.277], [-0.236, 7.864, 24.222], [6.379, 4.363, 22.749], [6.582, 2.364, 14.566], [-0.501, 2.625, 20.142], [2.13, 4.357, 18.917], [9.451, 4.579, 16.742], [8.371, 6.455, 15.137], [3.309, 6.07, 18.806], [8.775, 0.905, 20.542], [2.295, 4.041, 16.781], [10.222, 2.898, 16.544], [6.867, 0.751, 17.061], [4.777, 2.544, 16.722], [4.827, 9.491, 20.114], [0.534, 6.711, 15.941], [6.111, 6.083, 18.75], [4.532, 4.594, 14.869], [8.739, 9.951, 15.248], [5.725, 3.543, 15.676], [8.557, 2.66, 18.553], [0.91, 4.332, 20.603], [3.665, 0.125, 16.689], [0.515, 3.065, 18.409], [3.633, 4.187, 20.345], [0.947, 1.141, 16.638], [2.828, 1.742, 16.766], [8.989, 8.146, 17.202], [9.36, 6.426, 16.521], [4.703, 8.983, 16.281], [2.129, 7.682, 15.137], [4.114, 8.93, 18.452], [8.892, 1.892, 15.86], [3.68, 0.374, 20.212], [3.096, 2.397, 18.613], [7.315, 0.595, 15.358]]}, "run_times": ["melt and quench of 2 cells with the learned potential PET-MAD, 64 runs (174 atoms): 2,181 to 5,642 s each on 4 vCPUs (AMD EPYC, Intel Xeon).", "r²SCAN relaxation, 128 runs (174 atoms): 111 to 949 s each on 16 vCPUs (AMD EPYC, Intel Xeon).", "HSE06 single point, 4 runs (174 atoms): 442 to 530 s each on 16 vCPUs (AMD EPYC)."]}